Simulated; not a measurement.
{"material": "amorphous Mg₀.₇Al₀.₃O₀.₉₉N₀.₁₁ on 4H-SiC", "family": "amorphous insulators on GaN and silicon carbide", "design": {"channel": "4H-SiC", "host": "Mg", "guest": "Al", "share": 0.3, "nitrogen": 0.1}, "what": "one cell of amorphous Mg₀.₇Al₀.₃O₀.₉₉N₀.₁₁", "formula": "Al19Mg44N7O62", "method": "Quenched from the melt with the learned potential PET-MAD, which also gave the vibrations, and relaxed with its cell in r²SCAN (our DFT code). The gap with vibrations is from one snapshot, so its difference from the gap at rest is noisy. A gap is at Γ. It passes over one filled level for every 20 anions, and up to as many empty ones that are spread over fewer than ten atoms. The optical permittivity is from r²SCAN in VASP.", "check_against_measurements": {"summary": "Barriers for holes were compared with 18 photoemission values from three groups, mostly of simple oxides on GaN. A change of insulator within one group's values was 0.63 eV off, against 1.03 eV for predicting no change, but among the metal oxides alone it was hardly better than predicting no change. Barriers for electrons failed the same check (1.6 eV off, no better than no change), and oxynitrides, the interface's own dipole and the other properties are unchecked.", "properties": {"barrier for holes": {"bar": "missed, with an error in a change of 0.63 eV, where 0.5 was allowed and predicting no change gives 1.03", "least_change_taken_as_resolved": "0.65 eV"}}, "failed": {"barrier for electrons": "an error in a change of 1.63 eV, against a bar of 0.50 and 1.60 for predicting no change"}}, "known_limit": "Against 12 measured cases on GaN and SiC, ten of this method's conduction edges were within about 0.8 eV, as often high as low. MgO's was about 3 eV too low, and that of an oxide of Al and Ti 1.5 eV too high. So a change in the barrier for electrons between insulators was no better than predicting none.", "caveats": ["By our own rule, a cell is partly crystallised if its cations' strongest Bragg peak is over half a perfect crystal's. Glassy ones have 0.15 to 0.4 of it, and some lie between.", "The hybrid's gaps of these glasses can miss those of real films by about 2 eV either way. Silica's is 9.9 eV against a measured 8.9 (Afanas'ev and Stesmans, 2000), and MgO's barriers on GaN are 2.3 eV for holes and 0.1 for electrons, against a measured 1.2 and 2.8 (Supardan and colleagues, 2019)."], "quench_ps": 13.8, "partly_crystallised": false, "density_g_cm3": 2.831, "optical_permittivity_zz": 2.919, "gap_ev": {"r2scan": 3.146, "hse06": 3.996, "dielectric_dependent_pbe0": 5.517, "dielectric_dependent_pbe0_with_vibrations": 5.317}, "cations": {"Al": {"anions_around": 4.053, "median_bond_angstrom": 1.783}, "Mg": {"anions_around": 4.432, "median_bond_angstrom": 2.037}}, "largest_force_left_ev_angstrom": 0.056, "structure_from_learned_potential": {"lattice_angstrom": [[11.639, 0.0, 0.0], [0.0, 11.639, 0.0], [0.0, 0.0, 11.639]], "sites_fractional": [["Mg", 0.0628, 0.8827, 0.9539], ["O", 0.0515, 0.636, 0.4712], ["O", 0.1221, 0.4549, 0.146], ["Al", 0.1254, 0.5019, 0.7052], ["Al", 0.1014, 0.9254, 0.6362], ["Mg", 0.7803, 0.4336, 0.3701], ["O", 0.7012, 0.697, 0.1713], ["O", 0.0022, 0.2258, 0.1912], ["Al", 0.4569, 0.0396, 0.1343], ["O", 0.0689, 0.5783, 0.9673], ["Al", 0.0836, 0.1608, 0.2993], ["Mg", 0.4945, 0.9299, 0.3624], ["O", 0.5571, 0.5389, 0.7928], ["Al", 0.1914, 0.1864, 0.926], ["Mg", 0.979, 0.1394, 0.7881], ["O", 0.7715, 0.5905, 0.97], ["Mg", 0.8247, 0.0661, 0.6398], ["Mg", 0.6467, 0.1957, 0.9994], ["O", 0.8026, 0.9635, 0.5125], ["Al", 0.398, 0.2989, 0.0605], ["Mg", 0.225, 0.614, 0.5029], ["Mg", 0.2563, 0.3645, 0.5452], ["O", 0.8075, 0.1995, 0.9241], ["Mg", 0.0056, 0.471, 0.4593], ["O", 0.5515, 0.5742, 0.5509], ["O", 0.2776, 0.4774, 0.4278], ["Al", 0.3245, 0.1692, 0.411], ["O", 0.498, 0.6024, 0.319], ["O", 0.4267, 0.7532, 0.7319], ["O", 0.8072, 0.049, 0.2851], ["O", 0.6246, 0.353, 0.6537], ["O", 0.6138, 0.9265, 0.7085], ["O", 0.2955, 0.196, 0.8163], ["O", 0.5462, 0.5758, 0.0405], ["O", 0.8924, 0.3973, 0.0642], ["Mg", 0.8661, 0.8343, 0.7727], ["O", 0.02, 0.816, 0.6965], ["Mg", 0.4943, 0.2492, 0.5826], ["Mg", 0.0727, 0.6881, 0.8335], ["Mg", 0.2667, 0.8795, 0.4702], ["Mg", 0.9309, 0.3902, 0.6748], ["O", 0.2057, 0.8017, 0.864], ["Al", 0.6423, 0.596, 0.2702], ["Mg", 0.8501, 0.6975, 0.2703], ["N", 0.09, 0.3928, 0.5944], ["O", 0.4465, 0.0923, 0.6556], ["O", 0.4472, 0.266, 0.4216], ["N", 0.4737, 0.1634, 0.0454], ["O", 0.8455, 0.4006, 0.8194], ["Mg", 0.6953, 0.8453, 0.571], ["O", 0.8944, 0.2207, 0.6496], ["Mg", 0.8514, 0.223, 0.2675], ["Mg", 0.2677, 0.779, 0.1583], ["N", 0.0445, 0.2447, 0.9183], ["Mg", 0.7277, 0.5887, 0.5477], ["Mg", 0.7341, 0.448, 0.0673], ["O", 0.0938, 0.0718, 0.6792], ["O", 0.9624, 0.6038, 0.1765], ["Mg", 0.4182, 0.4307, 0.3628], ["O", 0.6291, 0.7769, 0.9191], ["O", 0.9967, 0.1389, 0.419], ["Mg", 0.8258, 0.5733, 0.8047], ["O", 0.9377, 0.8316, 0.3068], ["O", 0.9871, 0.568, 0.7313], ["Mg", 0.9215, 0.6488, 0.0167], ["O", 0.2123, 0.8291, 0.3077], ["O", 0.7486, 0.6088, 0.3794], ["O", 0.2747, 0.6218, 0.1294], ["Mg", 0.4182, 0.5485, 0.1504], ["Mg", 0.0723, 0.7752, 0.3823], ["O", 0.934, 0.4072, 0.3194], ["O", 0.6423, 0.3664, 0.9543], ["Al", 0.527, 0.471, 0.6605], ["Mg", 0.014, 0.8973, 0.1766], ["O", 0.8663, 0.0034, 0.7885], ["Mg", 0.2969, 0.9265, 0.9553], ["O", 0.5677, 0.0196, 0.2423], ["Mg", 0.5927, 0.9344, 0.9073], ["O", 0.4321, 0.968, 0.869], ["Mg", 0.4418, 0.1335, 0.8746], ["Mg", 0.0441, 0.1174, 0.0701], ["Al", 0.2782, 0.7578, 0.7346], ["Mg", 0.83, 0.0332, 0.9501], ["Al", 0.9764, 0.4435, 0.1814], ["N", 0.3454, 0.9328, 0.1305], ["O", 0.6697, 0.1376, 0.5838], ["O", 0.1051, 0.7776, 0.096], ["O", 0.4154, 0.3904, 0.9366], ["Mg", 0.7042, 0.3001, 0.8076], ["O", 0.2598, 0.9013, 0.6512], ["O", 0.3997, 0.3863, 0.6491], ["O", 0.2477, 0.197, 0.5412], ["Al", 0.9044, 0.314, 0.937], ["Mg", 0.7221, 0.0935, 0.4253], ["O", 0.088, 0.9066, 0.488], ["Al", 0.5919, 0.0751, 0.6954], ["Mg", 0.2704, 0.1013, 0.6751], ["O", 0.9529, 0.9808, 0.0458], ["O", 0.9396, 0.7701, 0.9064], ["Mg", 0.9331, 0.9739, 0.405], ["Mg", 0.9597, 0.6855, 0.6091], ["O", 0.5682, 0.8113, 0.457], ["Mg", 0.7532, 0.2933, 0.5583], ["O", 0.7295, 0.2671, 0.3905], ["O", 0.8331, 0.4493, 0.5401], ["N", 0.772, 0.7067, 0.6713], ["O", 0.6844, 0.0109, 0.032], ["O", 0.6043, 0.1517, 0.8239], ["O", 0.6761, 0.4524, 0.2295], ["O", 0.2445, 0.2756, 0.0423], ["O", 0.1674, 0.0389, 0.9587], ["Al", 0.2548, 0.9698, 0.2587], ["Al", 0.4841, 0.6822, 0.459], ["Al", 0.1236, 0.6148, 0.1049], ["O", 0.7039, 0.2094, 0.1612], ["Mg", 0.2366, 0.3522, 0.2082], ["N", 0.3444, 0.0162, 0.3818], ["O", 0.3442, 0.7282, 0.4825], ["Mg", 0.4362, 0.9165, 0.7051], ["Mg", 0.5851, 0.7097, 0.7689], ["O", 0.203, 0.636, 0.6783], ["N", 0.4175, 0.379, 0.1952], ["O", 0.1171, 0.0299, 0.2255], ["O", 0.1926, 0.4417, 0.8208], ["Al", 0.7023, 0.0561, 0.1772], ["Al", 0.5388, 0.4726, 0.9278], ["O", 0.218, 0.2273, 0.3159], ["Mg", 0.1308, 0.4136, 0.9713], ["Al", 0.6598, 0.6788, 0.0244], ["Mg", 0.3285, 0.3621, 0.7996], ["Mg", 0.0643, 0.2054, 0.5614], ["Mg", 0.5886, 0.2996, 0.2491]]}, "structure_after_r2scan": {"lattice_angstrom": [[11.703, -0.035, -0.216], [-0.035, 11.365, 0.099], [-0.216, 0.099, 11.79]], "sites_fractional": [["Mg", 0.0605, 0.8797, 0.9566], ["O", 0.049, 0.6369, 0.4722], ["O", 0.1231, 0.4452, 0.1478], ["Al", 0.1266, 0.502, 0.7004], ["Al", 0.1003, 0.9249, 0.6362], ["Mg", 0.7792, 0.4364, 0.3688], ["O", 0.7046, 0.7028, 0.167], ["O", 0.0006, 0.2383, 0.1901], ["Al", 0.4576, 0.0437, 0.1374], ["O", 0.0701, 0.5739, 0.9724], ["Al", 0.0859, 0.1677, 0.2973], ["Mg", 0.4859, 0.9243, 0.3519], ["O", 0.5622, 0.5443, 0.7898], ["Al", 0.1922, 0.1836, 0.9255], ["Mg", 0.9809, 0.137, 0.7867], ["O", 0.768, 0.5875, 0.9689], ["Mg", 0.8219, 0.0647, 0.6402], ["Mg", 0.6497, 0.1947, 0.0012], ["O", 0.8011, 0.9639, 0.5133], ["Al", 0.4031, 0.2996, 0.0569], ["Mg", 0.2277, 0.6168, 0.4995], ["Mg", 0.2575, 0.366, 0.5436], ["O", 0.8062, 0.1989, 0.927], ["Mg", 0.0028, 0.47, 0.4576], ["O", 0.5515, 0.5714, 0.5442], ["O", 0.2834, 0.481, 0.4274], ["Al", 0.3234, 0.1716, 0.4154], ["O", 0.5011, 0.6063, 0.3131], ["O", 0.4227, 0.7473, 0.7357], ["O", 0.804, 0.0524, 0.2942], ["O", 0.6238, 0.3536, 0.6572], ["O", 0.6043, 0.9144, 0.6982], ["O", 0.292, 0.1968, 0.8172], ["O", 0.5452, 0.5827, 0.0346], ["O", 0.8945, 0.3993, 0.0573], ["Mg", 0.8671, 0.8313, 0.7709], ["O", 0.0179, 0.8165, 0.6971], ["Mg", 0.4918, 0.2508, 0.5896], ["Mg", 0.0721, 0.6811, 0.8394], ["Mg", 0.2647, 0.8853, 0.4719], ["Mg", 0.9315, 0.3925, 0.6735], ["O", 0.2064, 0.7937, 0.8641], ["Al", 0.6445, 0.6044, 0.2674], ["Mg", 0.856, 0.6942, 0.2637], ["N", 0.091, 0.391, 0.5925], ["O", 0.4435, 0.0944, 0.6654], ["O", 0.4431, 0.2701, 0.4321], ["N", 0.4767, 0.1613, 0.0393], ["O", 0.8448, 0.3995, 0.8141], ["Mg", 0.6927, 0.8428, 0.5668], ["O", 0.8941, 0.2198, 0.6458], ["Mg", 0.8574, 0.2235, 0.2872], ["Mg", 0.2663, 0.7743, 0.1713], ["N", 0.045, 0.2437, 0.9181], ["Mg", 0.7269, 0.5889, 0.5441], ["Mg", 0.736, 0.4407, 0.0701], ["O", 0.0919, 0.073, 0.6793], ["O", 0.9689, 0.5981, 0.1784], ["Mg", 0.4195, 0.432, 0.3609], ["O", 0.638, 0.7856, 0.9159], ["O", 0.995, 0.1463, 0.4098], ["Mg", 0.8225, 0.5755, 0.8037], ["O", 0.937, 0.8358, 0.3022], ["O", 0.9895, 0.5648, 0.7298], ["Mg", 0.9215, 0.6355, 0.0176], ["O", 0.2024, 0.8347, 0.3087], ["O", 0.7514, 0.614, 0.3777], ["O", 0.2738, 0.6144, 0.1397], ["Mg", 0.4235, 0.549, 0.1445], ["Mg", 0.0679, 0.7788, 0.3849], ["O", 0.9288, 0.4004, 0.3196], ["O", 0.6414, 0.3661, 0.9511], ["Al", 0.527, 0.4751, 0.661], ["Mg", 0.0216, 0.8957, 0.1769], ["O", 0.8634, 0.0027, 0.7901], ["Mg", 0.2966, 0.9176, 0.9597], ["O", 0.5688, 0.0295, 0.2479], ["Mg", 0.5885, 0.9424, 0.9199], ["O", 0.428, 0.9614, 0.8728], ["Mg", 0.441, 0.1313, 0.8698], ["Mg", 0.043, 0.1229, 0.0695], ["Al", 0.2761, 0.7529, 0.7384], ["Mg", 0.8275, 0.0289, 0.9512], ["Al", 0.9819, 0.4149, 0.1817], ["N", 0.3505, 0.9294, 0.1414], ["O", 0.6648, 0.1343, 0.5866], ["O", 0.1099, 0.7769, 0.0961], ["O", 0.4169, 0.3964, 0.936], ["Mg", 0.7032, 0.2981, 0.8097], ["O", 0.2572, 0.9014, 0.6537], ["O", 0.3992, 0.3887, 0.6542], ["O", 0.245, 0.1942, 0.5402], ["Al", 0.9052, 0.3143, 0.9338], ["Mg", 0.7081, 0.0902, 0.4257], ["O", 0.0854, 0.9101, 0.4895], ["Al", 0.5906, 0.0672, 0.6961], ["Mg", 0.2671, 0.1022, 0.6779], ["O", 0.9552, 0.9802, 0.0456], ["O", 0.939, 0.7616, 0.9048], ["Mg", 0.925, 0.9756, 0.4028], ["Mg", 0.9589, 0.6853, 0.6082], ["O", 0.5709, 0.8113, 0.4475], ["Mg", 0.7478, 0.2945, 0.5601], ["O", 0.7218, 0.2679, 0.3932], ["O", 0.8325, 0.4497, 0.5368], ["N", 0.7731, 0.7053, 0.6684], ["O", 0.6879, 0.0115, 0.0421], ["O", 0.6076, 0.1348, 0.8283], ["O", 0.6771, 0.4583, 0.2271], ["O", 0.2492, 0.2749, 0.0394], ["O", 0.1686, 0.0334, 0.9594], ["Al", 0.2553, 0.9746, 0.259], ["Al", 0.4842, 0.6821, 0.4517], ["Al", 0.1213, 0.6083, 0.1119], ["O", 0.7084, 0.2178, 0.1618], ["Mg", 0.2477, 0.3513, 0.2023], ["N", 0.3451, 0.0185, 0.3824], ["O", 0.3478, 0.7336, 0.475], ["Mg", 0.4299, 0.9139, 0.7102], ["Mg", 0.5871, 0.7229, 0.7667], ["O", 0.2046, 0.6353, 0.6686], ["N", 0.4247, 0.3745, 0.1942], ["O", 0.1199, 0.0399, 0.2198], ["O", 0.1927, 0.4482, 0.822], ["Al", 0.7033, 0.0617, 0.1828], ["Al", 0.5415, 0.4785, 0.9239], ["O", 0.219, 0.2345, 0.3176], ["Mg", 0.1336, 0.4128, 0.9699], ["Al", 0.6638, 0.6822, 0.0214], ["Mg", 0.3271, 0.3676, 0.8002], ["Mg", 0.0619, 0.2062, 0.5585], ["Mg", 0.5932, 0.3032, 0.2471]]}, "run_times": ["r²SCAN and HSE06 on the channel's crystal in our DFT code (8 atoms): 8 s on 16 vCPUs (Intel Xeon).", "melt, quench and vibrations of the glass with PET-MAD, 6 runs (132 atoms): 1,920 to 2,466 s each on 4 vCPUs (AMD EPYC).", "r²SCAN relaxation of the glass in our DFT code, 6 runs (132 atoms): 104 to 499 s each on 16 vCPUs (AMD EPYC, Intel Xeon).", "levels of the glass in our DFT code, once with HSE06 and twice with dielectric-dependent PBE0, 6 runs (132 atoms): 377 to 554 s each on 16 vCPUs (Intel Xeon).", "melt and quench of the insulator on the channel with PET-MAD, 10 runs (305 atoms): 877 to 1,864 s each on 16 vCPUs (AMD EPYC, Intel Xeon).", "r²SCAN relaxation of the stack in our DFT code, 10 runs (401 atoms): 151 to 727 s each on 16 vCPUs (AMD EPYC, Intel Xeon)."]}